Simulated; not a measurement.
{"formula": "CaCuF6", "space_group": "P-1", "property": "band gap", "method": {"name": "HSE06, without phonons or spin–orbit coupling", "program": "dft", "known_error": "In our tests on 44 magnetic insulators of 3d metals, HSE06 missed the measured gap, mostly an edge of absorption, by 0.7 eV on average, and was usually too wide."}, "notes": ["Whether the gap is direct is judged in the zone of the magnetic cell, which is twice as large as the crystal's primitive cell and folds its bands.", "HSE06 can hold up moments and open a false gap in a compound of more than divalent copper that is really a metal.", "The remaining notes are on the crystal's structure and ground state.", "r²SCAN can choose the wrong magnetic order, or give one to a crystal that really has none."], "structure": {"cell": {"a": 4.408, "b": 5.043, "c": 5.298, "alpha": 96.17, "beta": 113.47, "gamma": 105.85}, "sites": [["Ca", "1a", 0, 0, 0], ["Cu", "1g", 0, 0.5, 0.5], ["F", "2i", 0.1262, 0.6838, 0.2642], ["F", "2i", 0.2224, 0.2672, 0.4718], ["F", "2i", 0.3914, 0.7631, 0.83]], "relaxed_in": "r²SCAN", "starting_structure": "a calculated one from the Alexandria database"}, "values": {"band_gap_eV": 2.09, "gap_type": "indirect", "least_direct_gap_eV": 2.15, "sizes_of_the_largest_moments_within_atomic_spheres_μB": {"Cu": 0.57, "F": 0.18}}, "ground_state": {"method": "r²SCAN", "program": "dft", "energy_above_hull_meV_per_atom": 60, "band_gap_eV": 0.59, "magnetic_order": "antiferromagnetic"}, "notes_on_the_results": {"notes": ["The remaining notes are on the crystal's structure and ground state.", "The crystal's relaxation began in space group R-3 with 8 atoms in the primitive cell, and didn't keep that symmetry."]}, "run_times": {"this_property": ["HSE06 single point with band energies (16 atoms, 36 k-points, bands at 9 k-points, spin-polarised): 66 s on 16 vCPUs (AMD EPYC)."]}}